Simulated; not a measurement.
{"formula": "SnGeSe2", "space_group": "Pmn2_1", "property": "Mössbauer parameters", "of": {"nucleus": "119Sn"}, "method": {"name": "r²SCAN+rVV10", "program": "dft", "known_error": "In our tests its isomer shifts missed 27 measured ones by 0.12 mm/s on average, and its splittings were typically a quarter off, and too large for tin(II)."}, "notes": ["The parameters are for atoms at rest. Velocities are for the γ ray of 23.87 keV. The splitting has the sign of eQVzz, for the excited level's tabulated quadrupole moment Q of −132 mb (Stone, IAEA, INDC(NDS)-0833, 2021).", "The isomer shift is against CaSnO₃ or SnO₂, from the density at the nucleus by a straight line that is fitted to the measured shifts of 27 sites. How well it ranks similar crystals hasn't been tested.", "Spin–orbit coupling is left out, which can move the gradients at and beside Sn. In our tests it moved some heavy elements' by next to nothing, and Bi's in Bi₂Se₃ by over half."], "caution": "The crystal's structure or ground state is in some doubt; see the notes after the results.", "structure": {"cell": {"a": 3.957, "b": 11.177, "c": 4.582}, "sites": [["Sn", "2a", 0, 0.1385, 0], ["Ge", "2a", 0, 0.6231, 0.2657], ["Se", "2a", 0, 0.4015, 0.4047], ["Se", "2a", 0, 0.8943, 0.9075]], "relaxed_in": "r²SCAN+rVV10", "starting_structure": "a calculated one from the Open Quantum Materials Database"}, "values": {"sites": {"Sn": {"isomer_shift_mm_per_s": 3.28, "quadrupole_splitting_mm_per_s": 1.01, "Vzz_1e21_V_per_m2": -12.0, "asymmetry": 0.35, "Vzz_axis": "at 57° to its shortest bond (to Se)"}}}, "ground_state": {"method": "r²SCAN+rVV10", "program": "dft", "energy_above_hull_meV_per_atom": 23, "magnetic_order": "none"}, "notes_on_the_results": {"notes": ["By Löwdin's projections, Sn's valence shell holds 1.79 s and 1.86 p electrons, of which the p orbital along the axis of Vzz holds 0.72 electrons, and the two across it 0.57 each on average. These counts move charge from anions to cations, so they compare only between sites with like neighbours, and to about 0.03 electron. In our tests an imbalance of under 0.2 electron followed the gradient poorly. In a few test crystals an s electron was worth about +3.6 mm/s of shift, and a p electron −0.4.", "The remaining notes are on the crystal's structure and ground state.", "At its size, the gap in r²SCAN+rVV10 is typically 20 to 40% too narrow, by our tests, and can be under half the real one."]}, "run_times": {"this_property": ["r²SCAN+rVV10 single point with electric field gradients (8 atoms, 192 k-points): 24 s on 4 vCPUs (AMD EPYC).", "r²SCAN+rVV10 single point (8 atoms, 192 k-points): 30 s on 4 vCPUs (AMD EPYC).", "Together these used 3.6 vCPU-minutes."]}}